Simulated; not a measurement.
{"formula": "Li8TaNb7O24", "space_group": "R3", "property": "point defect", "of": {"defect": "Nb on Ta's site"}, "method": {"name": "HSE06 supercell at one k-point, with the atoms relaxed from where r²SCAN left them after a search in PBEsol, and corrected for its size, with r²SCAN's changes of energy in a larger supercell of 160 atoms", "program": "VASP 6.6.1, with our DFT code for the band gap and the permittivities, and pydefect 0.10.1 for the correction", "known_error": "This sort of defect wasn't checked systematically, but donors' levels deeper than 0.1 eV were 0.3 eV from measured ones on average, and anion vacancies' 0.5 eV; those tests had no larger supercell and no relaxation in the hybrid."}, "notes": ["Charges from +4 to −2 were calculated, in a supercell of 80 atoms whose images lie 10.3 Å apart. There, at one mean-value k-point, away from Γ, VASP relaxed 38 defect structures with PBEsol, and then, with r²SCAN, the best at each charge that the defect held. A relaxation stops, often at its first step in the second functional, once it is predicted to gain under 4 meV more in the first or 8 meV in the second, and that gain is counted. One that runs out of steps may have up to 50 meV left. The size correction (after Kumagai and Oba) uses a static permittivity of 25 to 40 by axis.", "Where Nb has a partly filled d or f shell, its levels are less sure, since its starting structures and spins are r²SCAN's, and a hybrid too can misplace such a shell.", "But for a few atoms, the crystal's cell is nearly 4 copies of a smaller one. The smaller cell's bands and phonon branches are folded into this one's zone, so a gap may be direct, or a state or mode lie at Γ, only by that folding.", "An electron that might trap itself beside it wasn't sought. This Nb has no valence electron left to give once the defect's charge is 0, so at +4 the further holes are on the host's atoms, some of which may have formed a new bond. Only the nearest neighbours are listed, so longer bonds may be left out.", "The remaining notes are on the crystal's structure and ground state.", "In a wide-gap oxide of Ti, V, Nb, Ta, Mo or W, the gap in r²SCAN is typically 0 to 15% below the measured edge of absorption, by our tests."], "caution": "Some of these results are doubtful; see the notes after them.", "values": {"host_band_gap_eV": 5.13, "stable_charges": [4, 0], "further_charges_may_be_stable": true, "transition_levels": [{"charges": "+4/0", "above_valence_band_eV": 1.04, "below_conduction_band_eV": 4.09}]}, "structure": {"cell": {"a": 10.274, "c": 13.874}, "sites": [["Li", "3a", 0, 0, 0], ["Li", "3a", 0, 0, 0.4978], ["Li", "9b", 0.0001, 0.4999, 0.4984], ["Li", "9b", 0.1666, 0.8326, 0.3323], ["Ta", "3a", 0, 0, 0.7836], ["Nb", "3a", 0, 0, 0.2802], ["Nb", "9b", 0.0021, 0.5017, 0.281], ["Nb", "9b", 0.1666, 0.8334, 0.1135], ["O", "9b", 0.0222, 0.1717, 0.2171], ["O", "9b", 0.022, 0.3508, 0.7168], ["O", "9b", 0.0225, 0.6721, 0.2174], ["O", "9b", 0.0237, 0.8515, 0.7173], ["O", "9b", 0.1494, 0.4777, 0.217], ["O", "9b", 0.1497, 0.6719, 0.7173], ["O", "9b", 0.1616, 0.0185, 0.8834], ["O", "9b", 0.1615, 0.1445, 0.3839]], "relaxed_in": "r²SCAN", "starting_structure": "an ordered model of a disordered alloy, made by putting other elements into a structure from the Materials Project or the Crystallography Open Database and relaxing it with the learned potential PET-OMat"}, "ground_state": {"method": "r²SCAN", "program": "our DFT code", "energy_above_hull_meV_per_atom": 0, "magnetic_order": "none"}, "notes_on_the_results": {"notes": ["VASP then relaxed the perfect cell and seven of the defect's structures in HSE06, on the same lattice. The perfect cell's atoms moved by up to 0.03 Å, which gained 0.15 eV, and the defect's structures were given the same moves beforehand. The valence-band top is the perfect cell's highest level, moved by r²SCAN's step from its k-point to the true top. The gap of 5.13 eV is HSE06's by our DFT code on r²SCAN's structure, plus the 0.09 eV by which relaxing widened it at the cell's k-point. These values leave out spin–orbit coupling, which narrows the ground state's gap by 0.05 eV.", "The study in r²SCAN has these doubts. At a charge of −1, but for the move of the conduction-band bottom to HSE06's, electrons are bound hardly more deeply than in the perfect crystal, if at all, and may lie on the host. So that charge isn't counted. Whether a charge more negative than 0 is stable isn't known, since that turns on an energy that this method can't give. The hybrid started only from its structures, so a level beside a charge of −1 isn't settled here either.", "A carrier is widely spread in the hybrid. In so small a cell its exchange with itself and the size correction then make its level too deep, so that isn't settled.", "A charge of −1 isn't counted, since its last carriers are probably the band's own, which only so small a cell holds near the defect.", "With r²SCAN, VASP also relaxed the states that are stable or nearly so in a larger supercell, of 160 atoms whose images lie 12.7 Å apart, and corrected them likewise. That changed their energies by +0.36 eV at +4, +0.29 eV at +3, +0.18 eV at +2, +0.06 eV at +1, 0.00 eV at 0 and +0.06 eV at −1. HSE06 wasn't run in that cell, and its energies at those charges are given the same changes.", "As the Fermi level rises through the gap, the defect's charge seems to go from +4 to 0, then −1. (+4/0) lies 1.04 eV above the valence-band top and 4.09 eV below the conduction-band bottom. It takes more than one electron at once (negative U), and there the charge +3 lies 0.16 eV higher, +2 lies 0.08 eV higher and +1 lies 0.34 eV higher. (0/−1) isn't settled, and came out 4.62 eV above the valence-band top and 0.51 eV below the conduction-band bottom.", "Counting from the valence-band top, the study from r²SCAN's energies, in HSE06's gap of 5.04 eV on r²SCAN's structure, has (+4/0) at 0.92 eV; (0/−1) at 4.87 eV. Not all of that study's levels are settled.", "At a charge of 0, it has 6 O at 1.89 to 2.13 Å, where Ta had 6 O at 1.89 to 2.09 Å. At a charge of −1, with one unpaired electron and 85% of the atoms' spin on eight Nb, it has 6 O at 1.88 to 2.13 Å, where Ta had 6 O at 1.89 to 2.09 Å. At a charge of +4, it has 5 O at 1.84 to 2.25 Å, where Ta had 6 O at 1.89 to 2.09 Å (of which 1 O is now 2.46 Å away), and lies 0.4 Å off the site, and one O atom has moved 1.5 Å off its site.", "At a charge of +2 it can rearrange, but the best such structure that was found misses being stable by 0.08 eV where it comes nearest: it has 6 O at 1.85 to 2.15 Å, where Ta had 6 O at 1.89 to 2.09 Å, and lies 0.3 Å off the site, and one O atom has moved 1.0 Å off its site.", "The defect's own relaxation in HSE06 gained 0.05 eV at +4, 0.06 eV at +3, 0.03 eV at +2, 0.03 eV at +1, 0.01 eV at 0 and 0.01 eV at −1. At a charge of −1 a carrier has a wide orbital, which in so small a cell gains up to 0.15 eV too much by exchange with itself, so it may be bound that much less.", "The following capture's numbers are only for information, and aren't settled, since one of its two states isn't counted as stable. At a charge of +4 the defect can capture an electron from the conduction-band bottom, which frees 3.92 eV. The atoms then move, by 5.6 amu^½ Å in mass-weighted distance, and give 3.17 eV to phonons, so the emission peaks at 0.76 eV. Of that relaxation, 0.27 eV is the correction for the cell's size, mostly for the ions' polarisation beyond it. The motion and its forces are only those within the cell. By the forces that set off that motion, the phonons' mean energy is 17 meV, and so the Huang–Rhys factor is 187. That makes the band 0.55 eV wide at half its height in the cold, and 0.97 eV at 300 K. The two states' parabolas cross 0.05 eV up, which is the classical barrier to capture without light. Any error in HSE06's gap passes into these energies. This capture is at the level (+4/+3), 1.20 eV above the valence-band top and 3.92 eV below the conduction-band bottom. That isn't among the levels above, since the state at a charge of +3 misses being stable by 0.16 eV where it comes nearest. In that state, with one unpaired electron and 90% of the atoms' spin on two O, it has 6 O at 1.84 to 2.26 Å, where Ta had 6 O at 1.89 to 2.09 Å, and lies 0.4 Å off the site, and one O atom has moved 1.2 Å off its site.", "These further numbers aren't settled. A state at a charge of −2 isn't counted, since a carrier is held only weakly or loosely, and a distortion that wasn't calculated might trap it. If it is counted, then by HSE06's own states, at +4, +3, +2, +1, 0, −1 and −2, (−1/−2) lies 0.50 eV below the conduction-band bottom. The energy of so spread an electron depends on the cell. At its one k-point, the perfect crystal's lowest empty level lies 0.00 eV above the conduction-band bottom, and the electron gains up to 0.15 eV by exchange with itself.", "In the study in r²SCAN, but for the move of the valence-band top to HSE06's, the last hole at a charge of +4 is bound hardly more deeply, if at all, than one that traps itself in the perfect crystal, which gains 0.76 eV with its self-interaction avoided. So it may belong or pass to the host, and that charge may not be stable. In such a compound of Nb and Ta, HSE06's gap may be too wide as well as too narrow, and the levels' depths err with it."]}, "run_times": {"this_property": ["Our DFT code, HSE06 single point with band energies (40 atoms, 3×3×3 k-mesh, bands at 6 k-points): 4.4 min on 16 vCPUs (AMD EPYC).", "Our DFT code, r²SCAN single point with band energies (40 atoms, 54 k-points, bands at 4 k-points): 17 s on 16 vCPUs (AMD EPYC).", "Our DFT code, r²SCAN DFPT Γ-point phonons, permittivity and Born charges with their ground state (40 atoms, 3×3×3 k-mesh, further k-points of its own for the field's response): 2.0 min on 16 vCPUs (AMD EPYC).", "pydefect, finite-size charge corrections, 60 runs: 1 to 4 s each on 4 vCPUs (AMD EPYC), summing to 2.4 min.", "Its runs, timed or not, include those on the perfect crystal, and the semilocal search for the defect's structures."]}}